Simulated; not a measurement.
{"property": "local vibrational modes of a defect", "host": "zinc-blende InP", "formula": "InP", "defect": "P on a site of In paired with Si on a site of In", "symbol": "P_In–Si_In", "charge": "+2", "space_group_of_the_host": "F-43m", "series": ["Local modes of Si on a site of In paired with another defect, in zinc-blende InP", "Local modes of P_In–Si_In in zinc-blende InP, by charge", "Local modes of P_In–Si_In(+2) across hosts"], "method": "Every value is calculated by DFT, and not measured, in the plane-wave PAW program VASP 6.6.1, and is in the meta-GGA r²SCAN unless it's under another method's name. The cell has 64 sites, on the lattice of r²SCAN in our DFT code, with a shifted 2×2×2 k-mesh, a cutoff of 500 eV and the PAW files In_d, P_GW and Si. Its charge has a uniform background, and its forces no correction for that. Each run began with a rough one in PBEsol, from neutral atoms, whose mismatch in charge can set off a BRMIX warning there. The form and spin that it starts from were the lowest at this charge in HSE06, in a search of many sites, shapes and spins in our DFT code, on an earlier build, in which this charge is stable for some Fermi levels. That leaves out states whose carrier spreads into the host's bands. Such a search misses a lower form in about 4% of cases. r²SCAN relaxed that start, and moved each light atom (P#1 and Si#2) by ±0.02 Å along three axes. The other force constants began as the perfect supercell's in r²SCAN, with guessed springs for new bonds. Those that a local mode needs were then calculated, by further moves along it, until at least 95% of it lay along calculated moves. That analysis is by our own code. To compare methods, r²SCAN, the screened hybrid HSE06 and the GGAs PBEsol and RPBE were each set to relax the defect in a cell of 64 sites with one k-point, and to move it there along the highest of those modes, up to three (only the highest of a degenerate set), allowing for a small change in their shape. All keep that one lattice. Each method's own would change its values. There is no dispersion term, spin–orbit coupling, temperature or zero-point expansion of the lattice.", "lab_check": "For modes of heavier atoms, r²SCAN passed a check against 45 measured lines in semiconductors, with none in an oxide. It found no mode for one. Its harmonic values of the rest were 2.0% off on average and 9% at worst, and its changes between defects in one host were 8% off, with the right sign in 269 of the 270 that were over 3%. HSE06 was about 2% off, and PBEsol and RPBE 3 to 4% too low. Over both H and heavier atoms, 45 isotope shifts were 4.6% off. Most of the measured lines were read in abstracts, reviews and tables, and no mode in a gap of the host's bands was among them.", "known_error": "No larger cell was tried in this host. In silicon, a cell of this size with this k-mesh mostly gave wavenumbers up to 3% lower than one of 216 sites, and another structure for H beside Pt or Ag. Harder PAW files at 950 eV changed 115 defects' modes by 0.5% on average and 7% at most. Moving every atom changed three defects' by at most 0.2%. A mode near a band's edge can count as local in one cell and not in another, and one can be missed if it's weakly localised, above all in a gap, or if it lies mostly on a displaced neighbour. Under 1,000 cm⁻¹ HSE06's values, which come from its forces, are now and then rough. ", "definitions": "A local mode here lies outside the perfect crystal's phonon bands (over 1% above their top, or in a gap and 2.5% clear of them), and has at least 30% of its kinetic energy on the light atoms and their neighbours. The defect's other atoms may have modes of their own, which are given apart, and only where they were calculated and lie over 2% above the bands. The point group is that of the atoms within about 3 Å of the defect, to 0.05 Å. Modes that it makes degenerate are given as one, at their mean, since the cell's shape and its k-points can split them, and can lower the point group too. Wavenumbers are harmonic unless they're called anharmonic, and are for each element's commonest isotope. Whether a mode shows in infrared absorption or Raman scattering isn't calculated. A light atom's force constants and own wavenumbers are with every other atom held, along its three principal axes, and aren't lines of a spectrum. Its quartiles are those of the wavenumbers among which its kinetic energy along that axis is shared once all atoms move. Inside the host's bands these are rough, since they rest mostly on the perfect crystal's force constants, and are no sharp lines. A small v is a vacancy.", "notes": ["In the run with a net spin of 3 μB the energy stopped changing before the density was self-consistent, so that energy is rough.", "It may have further local modes, whose calculation didn't settle."], "structure_in_r²SCAN": {"shape": "One P lies on a 4-fold site of In, with 4 P at 2.26 to 2.81 Å. One Si lies on a 4-fold site of In, with 4 P at 2.28 to 2.32 Å. Those two atoms are 4.34 Å apart.", "point_group": "Cs", "atoms_Å": {"P#1": "0.000 0.000 0.000", "Si#2": "0.081 -3.066 -3.066", "P#3": "-1.304 -1.317 1.290", "P#4": "-1.305 1.288 -1.318", "P#5": "1.303 1.313 1.313", "P#6": "1.370 -1.734 -1.734", "P#7": "1.396 -4.407 -4.406", "P#8": "-1.276 -1.715 -4.368", "P#9": "-1.275 -4.369 -1.714", "In#10": "0.092 2.830 -2.975", "In#11": "0.092 -2.973 2.833", "In#12": "0.064 -0.110 -5.939", "In#13": "-2.913 0.002 2.884"}, "largest_force_left_eV/Å": 0.01}, "electrons_in_r²SCAN": {"net_spin_μB": 1, "moments_in_the_atoms'_spheres_μB": {"P#1": 0.17, "P#6": 0.22}, "least_gap_within_one_spin_at_the_k_point_eV": 0.94, "energies_of_other_net_spins_above_it_unrelaxed_with_64_sites_and_one_k_point_eV": {"3 μB": 1.76}}, "top_of_the_host's_phonon_bands_in_r²SCAN": "341 cm⁻¹, from the force constants of a perfect cell of 216 sites. Those lack the long-range field of the longest longitudinal optical waves, which may lie higher, or in a gap. Without that field a gap among the optical bands can also close, and a mode in it then isn't listed.", "local_modes": [{"r²SCAN_wavenumber_cm⁻¹": 424, "degeneracy": 1, "lies": "24% above the host's phonon bands", "motion": "It mainly stretches P#6–Si#2.", "shares_of_its_kinetic_energy": {"Si#2": 0.58, "P#6": 0.3, "P#7": 0.03, "P#8": 0.03, "P#9": 0.03}, "moves_for_a_longest_of_1": {"P#1": "-0.11 0.03 0.03", "Si#2": "-0.55 -0.58 -0.60", "P#3": "0.06 0.01 -0.05", "P#4": "0.06 -0.05 0.01", "P#6": "0.43 0.37 0.37", "P#7": "-0.04 0.15 0.15", "P#8": "0.14 -0.03 0.15", "P#9": "0.14 0.14 -0.02"}, "changes_of_bonds_with_those_moves": {"P#1–P#4": -0.14, "P#1–P#3": -0.13, "P#1–P#6": -0.15, "Si#2–P#6": 1.68, "Si#2–P#7": -0.57, "Si#2–P#8": -0.51, "Si#2–P#9": -0.47}, "direction_of_Si#2's_move": "2° from a ⟨111⟩ direction", "isotopes_in_r²SCAN": [{"change": "³⁰Si in place of ²⁸Si at Si#2", "wavenumber_cm⁻¹": 416, "shift_cm⁻¹": -8.2}], "by_method_with_64_sites_and_one_k_point_cm⁻¹": {"r²SCAN": 423, "HSE06": 430, "PBEsol": 398, "RPBE": 413}, "methods'_range_as_%_of_their_mean": 7.7}, {"r²SCAN_wavenumber_cm⁻¹": 414, "degeneracy": 1, "lies": "21% above the host's phonon bands", "shares_of_its_kinetic_energy": {"Si#2": 0.57, "P#7": 0.26, "P#8": 0.08, "P#9": 0.06}, "moves_for_a_longest_of_1": {"P#1": "-0.06 0.00 0.00", "Si#2": "-0.83 0.43 0.37", "P#6": "0.05 -0.02 0.00", "P#7": "0.38 -0.36 -0.36", "P#8": "0.27 -0.21 0.12", "P#9": "0.25 0.09 -0.18"}, "changes_of_bonds_with_those_moves": {"Si#2–P#7": 1.57, "Si#2–P#8": -0.87, "Si#2–P#9": -0.76}, "direction_of_Si#2's_move": "21° from a ⟨111⟩ direction", "isotopes_in_r²SCAN": [{"change": "³⁰Si in place of ²⁸Si at Si#2", "wavenumber_cm⁻¹": 406, "shift_cm⁻¹": -7.9}], "by_method_with_64_sites_and_one_k_point_cm⁻¹": {"r²SCAN": 417, "HSE06": 425, "PBEsol": 406, "RPBE": 415}, "methods'_range_as_%_of_their_mean": 4.7}, {"r²SCAN_wavenumber_cm⁻¹": 411, "degeneracy": 1, "lies": "21% above the host's phonon bands", "shares_of_its_kinetic_energy": {"Si#2": 0.58, "P#9": 0.2, "P#8": 0.17}, "moves_for_a_longest_of_1": {"P#1": "0.00 0.03 -0.04", "Si#2": "0.04 0.70 -0.71", "P#6": "-0.01 -0.10 0.09", "P#7": "-0.01 -0.08 0.11", "P#8": "0.24 -0.33 0.33", "P#9": "-0.27 -0.34 0.35"}, "changes_of_bonds_with_those_moves": {"Si#2–P#8": -1.3, "Si#2–P#9": 1.39}, "direction_of_Si#2's_move": "2° from a ⟨110⟩ direction", "isotopes_in_r²SCAN": [{"change": "³⁰Si in place of ²⁸Si at Si#2", "wavenumber_cm⁻¹": 403, "shift_cm⁻¹": -7.9}], "by_method_with_64_sites_and_one_k_point_cm⁻¹": {"r²SCAN": 410, "HSE06": 419, "PBEsol": 404, "RPBE": 419}, "methods'_range_as_%_of_their_mean": 3.8}, {"r²SCAN_wavenumber_cm⁻¹": 386, "degeneracy": 1, "lies": "13% above the host's phonon bands", "shares_of_its_kinetic_energy": {"P#1": 0.54, "P#3": 0.2, "P#4": 0.19, "P#5": 0.03}, "moves_for_a_longest_of_1": {"P#1": "0.00 0.71 -0.71", "Si#2": "0.00 -0.04 0.04", "P#3": "-0.30 -0.25 0.47", "P#4": "0.30 -0.47 0.24", "P#5": "0.00 -0.18 0.17"}, "changes_of_bonds_with_those_moves": {"P#1–P#4": -1.39, "P#1–P#3": 1.41}, "direction_of_P#1's_move": "0° from a ⟨110⟩ direction"}, {"r²SCAN_wavenumber_cm⁻¹": 377, "degeneracy": 1, "lies": "11% above the host's phonon bands", "shares_of_its_kinetic_energy": {"P#1": 0.52, "P#5": 0.15, "P#4": 0.14, "P#3": 0.13}, "moves_for_a_longest_of_1": {"P#1": "-0.89 -0.32 -0.32", "Si#2": "0.11 0.04 0.05", "P#3": "0.48 0.14 -0.11", "P#4": "0.48 -0.11 0.14", "P#5": "0.23 0.34 0.34", "P#8": "-0.07 0.01 -0.05", "P#9": "-0.06 -0.05 0.02"}, "changes_of_bonds_with_those_moves": {"P#1–P#4": -0.95, "P#1–P#3": -0.93, "P#1–P#5": 1.41, "Si#2–P#6": -0.15, "Si#2–P#8": 0.14, "Si#2–P#9": 0.13}, "direction_of_P#1's_move": "27° from a ⟨100⟩ direction"}, {"r²SCAN_wavenumber_cm⁻¹": 263, "degeneracy": 1, "lies": "in the gap between the host's phonon bands, from 179 to 295 cm⁻¹", "motion": "It's mostly a motion of other atoms, with under a tenth of its kinetic energy on P#1 and Si#2.", "shares_of_its_kinetic_energy": {"P#5": 0.37, "P#4": 0.26, "P#3": 0.25}, "moves_for_a_longest_of_1": {"P#3": "-0.55 -0.02 -0.61", "P#4": "0.55 0.64 0.00", "P#5": "0.04 -0.71 0.70", "P#6": "0.02 0.03 -0.04", "P#7": "0.00 0.08 -0.09", "P#8": "-0.05 0.02 0.05", "P#9": "0.06 -0.03 0.02", "In#10": "-0.05 -0.04 0.04", "In#11": "0.06 -0.04 0.05"}}, {"r²SCAN_wavenumber_cm⁻¹": 224, "degeneracy": 1, "lies": "in the gap between the host's phonon bands, from 179 to 295 cm⁻¹", "shares_of_its_kinetic_energy": {"P#6": 0.39, "Si#2": 0.15, "P#7": 0.14, "P#8": 0.04, "P#9": 0.04}, "moves_for_a_longest_of_1": {"P#1": "0.12 -0.10 -0.12", "Si#2": "-0.08 0.44 0.47", "P#3": "0.06 0.00 -0.04", "P#4": "0.04 -0.03 0.01", "P#5": "-0.03 -0.08 -0.11", "P#6": "0.97 -0.19 -0.17", "P#7": "-0.30 0.36 0.38", "P#8": "0.00 0.22 0.21", "P#9": "-0.02 0.20 0.24"}, "changes_of_bonds_with_those_moves": {"P#1–P#6": 0.5, "Si#2–P#6": -0.16}, "isotopes_in_r²SCAN": [{"change": "³⁰Si in place of ²⁸Si at Si#2", "wavenumber_cm⁻¹": 223, "shift_cm⁻¹": -1.2}]}, {"r²SCAN_wavenumber_cm⁻¹": 210, "degeneracy": 1, "lies": "in the gap between the host's phonon bands, from 179 to 295 cm⁻¹", "shares_of_its_kinetic_energy": {"Si#2": 0.21, "P#1": 0.13, "P#7": 0.09, "P#8": 0.08, "P#6": 0.07, "P#9": 0.06, "P#5": 0.02, "P#3": 0.02, "P#4": 0.02}, "moves_for_a_longest_of_1": {"P#1": "-0.43 0.45 0.44", "Si#2": "-1.00 0.08 -0.02", "P#3": "-0.24 0.07 0.19", "P#4": "-0.22 0.20 0.06", "P#5": "-0.09 0.22 0.21", "P#6": "-0.27 -0.34 -0.35", "P#7": "-0.53 0.27 0.23", "P#8": "-0.51 0.26 -0.20", "P#9": "-0.47 -0.14 0.19", "In#12": "-0.03 -0.04 0.05", "In#13": "0.11 0.00 -0.09"}, "changes_of_bonds_with_those_moves": {"P#1–P#6": 1.05}, "direction_of_Si#2's_move": "4° from a ⟨100⟩ direction", "isotopes_in_r²SCAN": [{"change": "³⁰Si in place of ²⁸Si at Si#2", "wavenumber_cm⁻¹": 208, "shift_cm⁻¹": -1.5}]}, {"r²SCAN_wavenumber_cm⁻¹": 207, "degeneracy": 1, "lies": "in the gap between the host's phonon bands, from 179 to 295 cm⁻¹", "shares_of_its_kinetic_energy": {"Si#2": 0.27, "P#9": 0.17, "P#8": 0.17, "In#12": 0.07, "P#6": 0.04, "P#7": 0.02}, "moves_for_a_longest_of_1": {"P#1": "-0.04 0.09 0.03", "Si#2": "-0.02 -0.72 0.70", "P#4": "-0.02 0.07 0.00", "P#6": "-0.01 -0.26 0.23", "P#7": "-0.03 -0.22 0.19", "P#8": "0.30 -0.49 0.49", "P#9": "-0.32 -0.51 0.48", "In#12": "0.06 0.17 -0.17", "In#13": "0.03 0.03 0.04"}, "changes_of_bonds_with_those_moves": {"P#1–P#6": 0.1}, "direction_of_Si#2's_move": "1° from a ⟨110⟩ direction", "isotopes_in_r²SCAN": [{"change": "³⁰Si in place of ²⁸Si at Si#2", "wavenumber_cm⁻¹": 205, "shift_cm⁻¹": -2.0}]}, {"r²SCAN_wavenumber_cm⁻¹": 197, "degeneracy": 1, "lies": "in the gap between the host's phonon bands, from 179 to 295 cm⁻¹", "motion": "It mainly stretches P#6–P#1.", "shares_of_its_kinetic_energy": {"P#1": 0.34, "P#6": 0.15, "P#5": 0.07, "Si#2": 0.06, "P#3": 0.03, "P#4": 0.03, "P#7": 0.03, "P#9": 0.02}, "moves_for_a_longest_of_1": {"P#1": "-0.30 0.68 0.67", "Si#2": "0.40 -0.06 -0.11", "P#3": "-0.06 0.20 0.23", "P#4": "-0.07 0.23 0.20", "P#5": "0.05 0.32 0.31", "P#6": "0.55 -0.26 -0.27", "P#7": "0.15 -0.16 -0.17", "P#8": "0.19 -0.06 0.08", "P#9": "0.22 0.11 -0.10", "In#13": "0.06 -0.05 -0.10"}, "changes_of_bonds_with_those_moves": {"P#1–P#4": -0.12, "P#1–P#3": -0.11, "P#1–P#5": -0.21, "P#1–P#6": 1.58, "Si#2–P#6": -0.13}, "direction_of_P#1's_move": "17° from a ⟨110⟩ direction", "isotopes_in_r²SCAN": [{"change": "³⁰Si in place of ²⁸Si at Si#2", "wavenumber_cm⁻¹": 197, "shift_cm⁻¹": -0.4}]}, {"r²SCAN_wavenumber_cm⁻¹": 187, "degeneracy": 1, "lies": "in the gap between the host's phonon bands, from 179 to 295 cm⁻¹", "shares_of_its_kinetic_energy": {"P#1": 0.24, "P#3": 0.18, "P#4": 0.13, "In#11": 0.07, "In#10": 0.07, "In#13": 0.07, "P#5": 0.03}, "moves_for_a_longest_of_1": {"P#1": "-0.18 -0.70 0.69", "Si#2": "0.04 -0.07 0.12", "P#3": "-0.38 -0.55 0.52", "P#4": "0.21 -0.49 0.49", "P#5": "-0.11 -0.30 0.17", "P#6": "0.03 -0.02 0.06", "P#8": "0.05 -0.07 0.06", "P#9": "-0.02 -0.03 0.08", "In#10": "0.03 0.21 -0.19", "In#11": "-0.05 0.21 -0.19", "In#13": "0.17 -0.07 -0.19"}, "direction_of_P#1's_move": "10° from a ⟨110⟩ direction"}, {"r²SCAN_wavenumber_cm⁻¹": 185, "degeneracy": 1, "lies": "in the gap between the host's phonon bands, from 179 to 295 cm⁻¹", "shares_of_its_kinetic_energy": {"P#1": 0.25, "P#5": 0.17, "P#4": 0.1, "P#3": 0.05, "In#13": 0.04}, "moves_for_a_longest_of_1": {"P#1": "-0.97 -0.01 -0.24", "Si#2": "0.29 0.05 0.00", "P#3": "-0.43 -0.15 0.04", "P#4": "-0.51 0.22 -0.33", "P#5": "-0.58 -0.37 -0.45", "P#6": "0.17 0.05 0.03", "P#7": "0.11 -0.05 -0.06", "P#8": "0.12 -0.01 0.07", "P#9": "0.14 0.10 -0.04", "In#10": "-0.06 -0.04 0.07", "In#11": "-0.06 0.01 0.04", "In#12": "0.02 0.00 -0.05", "In#13": "0.16 -0.05 -0.10"}, "changes_of_bonds_with_those_moves": {"P#1–P#5": -0.1, "P#1–P#6": 0.35}, "direction_of_P#1's_move": "14° from a ⟨100⟩ direction"}], "light_atoms_in_r²SCAN": [{"atom": "P#1", "neighbours_Å": {"P#4": 2.258, "P#3": 2.258, "P#5": 2.268, "P#6": 2.809}, "principal_axes": [{"axis": "0.02 -0.70 0.72", "force_constant_eV/Å²": 10.8, "own_wavenumber_cm⁻¹": 308, "quartiles_cm⁻¹": [190, 390, 390]}, {"axis": "0.86 0.38 0.34", "force_constant_eV/Å²": 10.5, "own_wavenumber_cm⁻¹": 303, "quartiles_cm⁻¹": [180, 380, 380]}, {"axis": "-0.51 0.61 0.61", "force_constant_eV/Å²": 6.52, "own_wavenumber_cm⁻¹": 239, "quartiles_cm⁻¹": [200, 200, 310]}]}, {"atom": "Si#2", "neighbours_Å": {"P#6": 2.282, "P#7": 2.307, "P#8": 2.316, "P#9": 2.316}, "principal_axes": [{"axis": "-0.42 -0.64 -0.65", "force_constant_eV/Å²": 12.4, "own_wavenumber_cm⁻¹": 347, "quartiles_cm⁻¹": [210, 420, 420]}, {"axis": "-0.89 0.44 0.15", "force_constant_eV/Å²": 11.8, "own_wavenumber_cm⁻¹": 338, "quartiles_cm⁻¹": [210, 410, 410]}, {"axis": "-0.19 -0.64 0.75", "force_constant_eV/Å²": 11.7, "own_wavenumber_cm⁻¹": 338, "quartiles_cm⁻¹": [210, 410, 410]}]}], "bonds_by_method_with_64_sites_and_one_k_point_Å": {"mean from P#1 to P#4, P#3 and P#5": {"r²SCAN": 2.264, "HSE06": 2.264, "PBEsol": 2.281, "RPBE": 2.272}, "mean from Si#2 to P#6, P#7, P#8 and P#9": {"r²SCAN": 2.306, "HSE06": 2.308, "PBEsol": 2.317, "RPBE": 2.305}}, "host_crystal": {"primitive_cell_Å": ["2.9534 -2.9534 0.0000", "-2.9534 0.0000 -2.9533", "2.9534 2.9534 0.0000"], "supercell_matrices": {"64 sites": [[-2, -4, -2], [-2, 0, 2], [-2, 0, -2]]}}, "run_times": ["r²SCAN relaxation, force constants and local modes, in VASP, in the small cell, on a 2×2×2 k-mesh (64 atoms): 37,817 s on 32 vCPUs (AMD EPYC).", "r²SCAN relaxation and displacements, in VASP, in the small cell (64 atoms): 1,476 s on 16 vCPUs (AMD EPYC).", "HSE06 relaxation and displacements, in VASP, in the small cell (64 atoms): 4,278 s on 32 vCPUs (AMD EPYC).", "PBEsol relaxation and displacements, in VASP, in the small cell (64 atoms): 746 s on 16 vCPUs (AMD EPYC).", "RPBE relaxation and displacements, in VASP, in the small cell (64 atoms): 1,223 s on 16 vCPUs (AMD EPYC).", "r²SCAN single point at another spin, in VASP, in the small cell (64 atoms): 155 s on 16 vCPUs (AMD EPYC)."]}